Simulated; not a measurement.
{"formula": "C8H9BrN2O", "space_group": "P2_1", "property": "refractive index and optical absorption", "method": {"name": "r²SCAN+rVV10 by independent particles, moved to HSE06's gap, without excitons, local fields, phonons or spin–orbit coupling", "program": "dft", "known_error": "In our tests on three crystals of molecules or rare-gas atoms the refractive index was 6 to 9% too high, partly because their relaxed cells are denser than the measured ones."}, "notes": ["The onsets rest on HSE06's gap, which is too narrow in such crystals, and leave out excitons, which lower a real edge and so take back much of that error, or reverse it. In our two tests, that gap lay 0.3 and 0.4 eV above the measured edge of absorption.", "Coordinates of k are in the reciprocal axes of the conventional cell.", "The remaining notes are on the crystal's structure and ground state.", "In a crystal of molecules, the gap in r²SCAN+rVV10 was typically 35 to 45% narrower than by G₀W₀ in our tests."], "structure": {"cell": {"a": 5.91, "b": 4.808, "c": 14.716, "beta": 99}, "sites": [["C", "2a", 0.0544, 0, 0.3416], ["C", "2a", 0.0543, 0.6219, 0.7395], ["C", "2a", 0.0575, 0.3066, 0.6111], ["C", "2a", 0.0697, 0.3289, 0.2102], ["C", "2a", 0.1513, 0.2067, 0.1254], ["C", "2a", 0.279, 0.5443, 0.7734], ["C", "2a", 0.281, 0.2354, 0.6464], ["C", "2a", 0.3941, 0.3501, 0.7275], ["H", "2a", 0.0287, 0.7143, 0.4521], ["H", "2a", 0.0359, 1.0125, 0.8099], ["H", "2a", 0.2294, 0.0566, 0.3689], ["H", "2a", 0.2211, 0.4046, 0.2559], ["H", "2a", 0.201, 0.2937, 0.9419], ["H", "2a", 0.2322, 0.6001, 0.086], ["H", "2a", 0.3664, 0.6367, 0.8365], ["H", "2a", 0.4178, 0.1322, 0.0066], ["H", "2a", 0.4305, 0.7948, 0.2457], ["O", "2a", 0.1437, 0.9547, 0.1082], ["N", "2a", 0.2414, 0.3925, 0.0736], ["N", "2a", 0.3341, 0.3187, -0.0055], ["Br", "2a", 0.4338, 0.9759, 0.5795]], "relaxed_in": "r²SCAN+rVV10", "starting_structure": "a measured one from the Crystallography Open Database"}, "values": {"refractive_index_at_long_wavelengths": 1.77, "electronic_permittivity": 3.12, "refractive_index_at_589_nm": 1.8, "refractive_index_at_589_nm_by_polarisation": {"at 48° from a": 1.78, "along b": 1.8, "at 39° from c": 1.82}, "birefringence_at_long_wavelengths": 0.032, "birefringence_at_589_nm": 0.036, "abbe_number": 29, "onset_of_direct_absorption_at_1_per_μm_eV": 5.09, "onset_above_band_gap_eV": 0.42, "onset_of_direct_absorption_at_10_per_μm_eV": 5.14, "direct_absorption_at_589_nm_per_μm": 0, "efficiency_of_an_ideal_solar_cell_0.5_μm_thick_by_direct_absorption_percent": 0.0}, "ground_state": {"method": "r²SCAN+rVV10", "program": "dft", "energy_above_hull_meV_per_atom": 267, "magnetic_order": "none"}, "notes_on_the_results": {"notes": ["Every transition is moved up by 0.91 eV, which makes the least direct gap 4.99 eV, as in HSE06. The band gap in HSE06 is 4.67 eV, and without phonons nothing is absorbed between the two.", "The transition across r²SCAN+rVV10's least direct gap, at the zone-boundary point k = (0.5, 0, −0.5), is forbidden or nearly so: its Kane energy 2|p|²/m is under 0.01 eV. The first transition at that point whose mean Kane energy is 1 eV or more lies 0.56 eV higher.", "The polarisations' onsets lie close together: their spread, from where one reaches 1 per μm to where all do, is 0.07 eV.", "Up to 12 eV, the mean ε₂, smoothed by 0.1 eV, has peaks of 4.7 at 6.3 eV, 1.5 at 8.1 eV and 3.1 at 10.7 eV.", "The remaining notes are on the crystal's structure and ground state.", "Its volume ends 7% smaller than in the measured structure from which it began. The calculation leaves out thermal and zero-point expansion."]}, "run_times": {"this_property": ["HSE06 single point with band energies (42 atoms, 18 k-points, bands at 9 k-points): 36 s on 16 vCPUs (AMD EPYC).", "r²SCAN+rVV10 single point with independent-particle optics (42 atoms, 50 k-points, 165 bands, k·p interpolation between the k-points): 41 s on 16 vCPUs (AMD EPYC).", "r²SCAN+rVV10 single point with independent-particle optics (42 atoms, 50 k-points, 1 k-point for the optics, 64 empty bands): 24 s on 16 vCPUs (AMD EPYC).", "Together these used 27 vCPU-minutes."]}}